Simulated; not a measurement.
{"formula": "Y3NiB7", "space_group": "Cmcm", "property": "orbital make-up of the electronic states", "method": {"name": "r²SCAN, with Löwdin's projections of the states", "program": "our DFT code", "known_error": "In our tests on 61 crystals, our DFT code and VASP agreed within 0.05 eV on a centre and 1 point on a share nine times in ten, but another choice of orbitals often changes a share by 10 to 60% of itself, and typically moves a centre by 0.1 eV, or by 0.3 for an early metal's d and 0.7 for a metal's p."}, "notes": ["Our DFT code projects the states on free atoms' orbitals, made orthogonal by Löwdin's method, and our own script averages over energy, so counts and shares are approximate.", "A shell's centre is the mean energy of the middle 80% of its filled states, over all its element's atoms, and its marks are the means around their 10% and 90% points. Its count includes its share of the bonds, so a formally empty shell has one too.", "Energies are from the Fermi level, and states are counted down to −12 eV, or −17 for Y 4d and B 2p. A shell may have gaps between its marks, so its centre is a mean and needn't be a level. Weight in a distant band can pull a mark far out, and the centre too.", "Densities of states are of both spins, and are converged to about 5%, except beside narrow peaks and in dips. Those at the Fermi level are averaged over about 0.1 eV, so beside a steep edge they take in its tail.", "The rest of the states lies in shells that aren't named, such as most elements' outer s, or in no orbital, as between the atoms. Most metals' empty p shells aren't projected on, so their neighbours' counts and shares take in part of that weight.", "The d shell of Y is wide enough to take in part of the neighbours' states, so its weight in the filled states and at the Fermi level can be too high."], "structure": {"cell": {"a": 3.428, "b": 15.779, "c": 9.353}, "sites": [["Y", "4c", 0, 0.2432, 0.25], ["Y", "8f", 0, 0.1058, 0.5619], ["Ni", "4c", 0, 0.0553, 0.25], ["B", "4c", 0, 0.4634, 0.25], ["B", "8f", 0, 0.2729, 0.5327], ["B", "8f", 0, 0.3708, 0.6518], ["B", "8f", 0, 0.479, 0.5934]], "relaxed_in": "r²SCAN", "starting_structure": "a calculated one from the Alexandria database"}, "values": {"filled_shells": {"Y 4d": {"electrons_per_atom": 2.1, "centre_eV": -3.18, "lower_mark_eV": -8.7, "upper_mark_eV": -0.3}, "Ni 3d": {"electrons_per_atom": 8.6, "centre_eV": -2.94, "lower_mark_eV": -4.6, "upper_mark_eV": -1.3}, "B 2p": {"electrons_per_atom": 2.5, "centre_eV": -4.04, "lower_mark_eV": -8.5, "upper_mark_eV": -1.4}}, "states_at_the_fermi_level_per_eV_per_atom": 0.34, "mean_states_per_eV_per_atom_in_ranges_from_the_fermi_level": {"−1.5 to 0 eV": 0.27, "−0.3 to 0 eV": 0.4, "0 to 0.3 eV": 0.37, "0 to 1.5 eV": 0.29}, "shares_at_the_fermi_level_percent": {"Y 4d": 42, "B 2p": 33, "Ni 3d": 19, "the rest": 6}, "states_at_the_fermi_level_per_eV_per_atom_of_its_element": {"Y 4d": 0.52, "Ni 3d": 0.72, "B 2p": 0.18}}, "ground_state": {"method": "r²SCAN", "program": "our DFT code", "energy_above_hull_meV_per_atom": 95, "magnetic_order": "none"}, "notes_on_the_results": {"notes": ["Within 1.5 eV of the Fermi level the density of states, per eV and atom and averaged over about 0.1 eV, is highest (0.43) at −0.30 eV. It stays above half of that from −0.72 to +1.28 eV. Within 1.5 eV of the Fermi level it is lowest (0.096) at −1.25 eV."]}, "run_times": {"this_property": ["Our DFT code, r²SCAN single point with density of states (22 atoms, 484 k-points, 2,800-point k-mesh for the density of states): 2.3 min on 16 vCPUs (Intel Xeon)."]}}